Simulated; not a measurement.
{"formula": "Cs2ZrI4Cl2", "space_group": "C2/m", "property": "effective masses", "method": {"name": "r²SCAN+rVV10 without spin–orbit coupling or phonons, as the bare bands' conductivity masses, averaged over each edge's carriers at 300 K", "program": "The DFT code and BoltzTraP2 26.3.1", "known_error": "In our tests against HSE06 with spin–orbit coupling, r²SCAN's mean masses were 8% off for the electrons of 12 semiconductors and 13% off for the holes of nine, which were mostly too light."}, "notes": ["A carrier's mass is the harmonic mean over directions.", "The distance to the next band is the least at one k-point, among the states within 0.1 eV of the edge.", "Spin–orbit coupling on its heavy atoms can change the masses markedly.", "Values are capped at 50 mₑ. A heavier mass is only rough, and the interpolation's noise can make it far too light.", "Coordinates of k are in the reciprocal axes of the conventional cell.", "The remaining notes are on the crystal's structure and ground state.", "The gap of a halide in r²SCAN+rVV10 is typically 25 to 35% too narrow, by our tests.", "With spin–orbit coupling a gap in r²SCAN+rVV10 is usually too narrow, so it needn't be nearer the real one than the gap without."], "caution": "Some of these results are doubtful; see the notes after them.", "values": {"electron_mass_mₑ": 2.1, "electron_masses_by_direction_mₑ": {"along b": 0.73, "at 14° from [10−1]": 16, "at 24° from [101]": "over 50"}, "electron_density_of_states_mass_mₑ": 5.6, "effective_density_of_conduction_states_at_300_K_per_cm3": 3.3e+20, "conduction_bottom_at": "zone-boundary point k = (1, 0, −0.5)", "distance_to_the_next_conduction_band_eV": 0.27, "hole_mass_mₑ": 1.7, "hole_masses_by_direction_mₑ": {"along b": 0.61, "at 7° from a": 8.9, "at 7° from the normal to the ab plane": 14}, "hole_density_of_states_mass_mₑ": 4.6, "effective_density_of_valence_states_at_300_K_per_cm3": 2.5e+20, "valence_top_at": "near k = (0, 0, 0.33)", "distance_to_the_next_valence_band_eV": 0.04}, "structure": {"cell": {"a": 13.21, "b": 8.15, "c": 6.601, "beta": 97.91}, "sites": [["Cs", "4i", 0.3409, 0, 0.7011], ["Zr", "2a", 0, 0, 0], ["I", "8j", 0.1003, 0.25, 0.791], ["Cl", "4i", 0.1442, 0, 0.2749]], "relaxed_in": "r²SCAN+rVV10", "starting_structure": "a calculated one from the Alexandria database"}, "ground_state": {"method": "r²SCAN+rVV10", "program": "dft", "energy_above_hull_meV_per_atom": 27, "magnetic_order": "none"}, "notes_on_the_results": {"notes": ["Electrons, whose edge lies at the zone-boundary point k = (1, 0, −0.5): 0.73 mₑ along b, 16.5 at 14° from [10−1] and 110 at 24° from [101], with a harmonic mean of 2.08. Their density-of-states mass, with all bands and valleys, is 5.62 mₑ. At the edge's own wavevector, the next band lies 0.48 eV higher. Among the states within 0.1 eV of the edge, that vertical distance falls to about 0.27 eV.", "With spin–orbit coupling the valence top is at Γ, so the holes' masses may differ from these."]}, "run_times": {"this_property": ["r²SCAN+rVV10 single point with band energies, 5 runs (9 atoms, 30 k-points): from 12 s (bands at 320 k-points) to 27 s (bands at 284 k-points) on 16 vCPUs, summing to 97 s.", "r²SCAN+rVV10 single point with band energies (9 atoms, 30 k-points, bands at 1 k-point): 12 s on 4 vCPUs (Intel Xeon).", "BoltzTraP2, band interpolation and Boltzmann transport (9 atoms, 8 bands, 555 irreducible k-points): 6 s on 4 vCPUs (AMD EPYC).", "Together these used 27 vCPU-minutes."]}}